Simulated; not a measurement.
{"formula": "Ce7Ni3", "space_group": "P6_3mc", "property": "a calculation that gave no result", "of": "relaxed structure and ground state", "method": {"name": "OFR2", "program": "VASP 6.6.1", "in_general": "The crystal is relaxed with density functional theory in VASP, a plane-wave PAW code, using OFR2, a meta-GGA functional that takes the density's Laplacian in place of the orbitals' kinetic energy, with spin. DFT starts from a learned potential's guess (PET-MAD or PET-OMat) where that lies near the starting structure, and from the starting structure too where the guess goes far. A few collinear magnetic orders are tried wherever a moment survives, and the relaxation keeps the starting symmetry unless such an order lowers it. All this is at 0 K, for perfectly ordered crystals, without zero-point energy, spin–orbit coupling, a Hubbard U or long-range dispersion forces. VASP gives the energies, forces and stresses, and our own optimiser moves the atoms and the cell, with the stress corrected for the finite cutoff. In our tests 14 of 17 magnets with up to four atoms gave a result, for 4 to 38 core-hours each, and most larger ones hadn't after three hours on 16 CPUs. Its stress missed its energy's slope by enough to move the volumes of elemental H, Mn and Fe by 4 to 5%, and its forces on Zr were noisy by up to 0.08 eV/Å. Two elements that it doesn't take here converged in it to energies that seem too low by over 0.1 eV per atom, and a compound could do the same."}, "notes": ["Its times may leave out other runs that it had begun."], "structure": {"relaxed_in": null, "starting_structure": "a measured one from the Crystallography Open Database", "before_relaxation": {"space_group": "P6_3mc", "cell": {"a": 9.92, "c": 6.33}, "sites": [["Ce", "2b", "1/3", "2/3", 0], ["Ce", "6c", 0.125, 0.875, 0.2112], ["Ce", "6c", 0.4609, 0.5391, 0.5123], ["Ni", "6c", 0.1882, 0.8118, 0.7608]]}}, "notes_on_the_results": {"notes": ["It was stopped before it finished."]}, "run_times": {"this_calculation": ["VASP, OFR2 single point (20 atoms, 12 k-points, spin-polarised, light settings): 42 min on 4 vCPUs (AMD EPYC).", "The learned potential PET-OMat, finite-difference Hessian to precondition DFT's relaxation (20 atoms): 10 s on 4 vCPUs (Intel Xeon).", "VASP, OFR2 relaxation, unfinished (20 atoms, 80 k-points): 6.0 h on 16 vCPUs (AMD EPYC).", "VASP, OFR2 single point, with its SCF unconverged (20 atoms, 12 k-points, spin-polarised, light settings): 4.8 h on 4 vCPUs (AMD EPYC).", "VASP, check of an input that wasn't run, unfinished: 3 s on 4 vCPUs (AMD EPYC).", "VASP, OFR2 single point, unfinished (20 atoms, 12 k-points, spin-polarised, light settings): 6.0 h on 4 vCPUs (AMD EPYC).", "Together these used 142 vCPU-hours."]}}